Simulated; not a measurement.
{"material": "amorphous Al₀.₆Hf₀.₄O₁.₇ on Si", "family": "amorphous insulators on silicon, germanium and other cubic channels", "design": {"channel": "Si", "host": "Al", "guest": "Hf", "share": 0.4, "nitrogen": 0}, "what": "one cell of amorphous Al₀.₆Hf₀.₄O₁.₇", "formula": "Al24Hf16O68", "method": "Quenched from the melt with the learned potential PET-MAD, which also gave the vibrations, and relaxed with its cell in r²SCAN (our DFT code). The gap with vibrations is from one snapshot, so its difference from the gap at rest is noisy. A gap is at Γ. It passes over one filled level for every 20 anions, and up to as many empty ones that are spread over fewer than ten atoms. The optical permittivity is from r²SCAN in VASP.", "check_against_measurements": {"summary": "This method failed its check, against internal photoemission from one group on 12 channels and photoemission from seven groups on silicon. Between channels, a change in the insulator's conduction edge over the channel's valence edge was 0.68 eV off (root mean square), where 0.5 was allowed and predicting no change gives 0.70. A change of insulator was 0.69 eV off for electrons, against 0.64, and 0.87 for holes, against 0.92. Without silica, both were about twice as far off as predicting no change. Against internal photoemission, the conduction edges of insulators other than silica lay 0.5 eV too low on silicon, on average, and 0.5 eV too high on germanium. Barriers for holes were 0.7 eV too high on average, and Al₂O₃'s and HfO₂'s on silicon 0.9 to 2.3 eV too high. Nine of the alloy channels weren't compared, SiGe among them. The channel's gap, which the barrier for electrons subtracts, is unchecked, as are the density, the permittivity and the bonds.", "properties": {}}, "caveats": ["By our own rule, a cell is partly crystallised if its cations' strongest Bragg peak is over half a perfect crystal's. Glassy ones have 0.15 to 0.4 of it, and some lie between.", "The hybrid's gaps of these glasses can miss those of real films by about 2 eV either way. Silica's is 9.9 eV against a measured 8.9 (Afanas'ev and Stesmans, 2000)."], "quench_ps": 14.1, "partly_crystallised": false, "density_g_cm3": 5.758, "optical_permittivity_zz": 3.24, "gap_ev": {"r2scan": 4.728, "hse06": 5.533, "dielectric_dependent_pbe0": 6.875, "dielectric_dependent_pbe0_with_vibrations": 6.473}, "cations": {"Al": {"anions_around": 4.292, "median_bond_angstrom": 1.798}, "Hf": {"anions_around": 6.562, "median_bond_angstrom": 2.111}}, "largest_force_left_ev_angstrom": 0.042, "structure_from_learned_potential": {"lattice_angstrom": [[10.991, 0.0, 0.0], [0.0, 10.991, 0.0], [0.0, 0.0, 10.991]], "sites_fractional": [["O", 0.6467, 0.678, 0.2312], ["O", 0.2808, 0.7656, 0.7699], ["O", 0.7414, 0.2036, 0.5826], ["O", 0.6097, 0.9653, 0.6046], ["O", 0.2254, 0.2008, 0.9152], ["O", 0.2863, 0.6353, 0.3197], ["Hf", 0.4144, 0.8087, 0.9365], ["Hf", 0.9769, 0.4885, 0.8195], ["Al", 0.6464, 0.859, 0.72], ["O", 0.8391, 0.8115, 0.2365], ["Al", 0.4878, 0.0375, 0.7014], ["O", 0.5343, 0.2797, 0.0218], ["O", 0.0709, 0.3213, 0.7467], ["Hf", 0.1504, 0.4051, 0.5913], ["Hf", 0.1299, 0.0471, 0.9703], ["O", 0.9507, 0.4265, 0.9897], ["Al", 0.2339, 0.3389, 0.8289], ["Hf", 0.3459, 0.2551, 0.0651], ["O", 0.0235, 0.6583, 0.9334], ["O", 0.6261, 0.4492, 0.8388], ["Al", 0.1414, 0.0425, 0.289], ["Al", 0.2551, 0.7222, 0.185], ["Al", 0.4631, 0.303, 0.3179], ["O", 0.9552, 0.352, 0.2156], ["O", 0.9597, 0.949, 0.9628], ["O", 0.2988, 0.6788, 0.0367], ["Al", 0.1642, 0.5854, 0.4089], ["O", 0.0933, 0.7296, 0.1779], ["O", 0.8492, 0.3678, 0.7186], ["O", 0.0354, 0.9246, 0.3394], ["Al", 0.5639, 0.1283, 0.9681], ["O", 0.3218, 0.0251, 0.6784], ["O", 0.0223, 0.1468, 0.3313], ["O", 0.7669, 0.7644, 0.4791], ["Hf", 0.9434, 0.2248, 0.6359], ["O", 0.4806, 0.8694, 0.0894], ["Al", 0.2503, 0.536, 0.976], ["O", 0.7931, 0.8986, 0.7705], ["O", 0.5635, 0.1463, 0.8029], ["Al", 0.379, 0.7607, 0.3947], ["O", 0.2606, 0.9306, 0.9196], ["O", 0.9777, 0.8121, 0.6716], ["O", 0.8631, 0.6267, 0.7657], ["Hf", 0.68, 0.8424, 0.338], ["Al", 0.0548, 0.3333, 0.0859], ["Al", 0.6412, 0.6552, 0.519], ["Al", 0.9393, 0.9683, 0.7037], ["O", 0.0281, 0.5334, 0.628], ["O", 0.2641, 0.0589, 0.3898], ["O", 0.3584, 0.3166, 0.4452], ["Hf", 0.2949, 0.1511, 0.5357], ["O", 0.7763, 0.0079, 0.3861], ["Al", 0.2296, 0.9189, 0.7601], ["Hf", 0.438, 0.4357, 0.5641], ["O", 0.1207, 0.2284, 0.5424], ["O", 0.4197, 0.0844, 0.0249], ["O", 0.1897, 0.2757, 0.1524], ["O", 0.6052, 0.2623, 0.388], ["O", 0.3254, 0.8445, 0.2667], ["O", 0.4781, 0.4317, 0.2292], ["O", 0.3368, 0.4032, 0.9488], ["O", 0.7687, 0.5491, 0.5459], ["Al", 0.0325, 0.6072, 0.0824], ["Al", 0.5659, 0.5908, 0.7861], ["O", 0.9473, 0.0485, 0.5634], ["O", 0.6912, 0.0529, 0.0248], ["O", 0.7498, 0.2705, 0.931], ["O", 0.5376, 0.7544, 0.4282], ["O", 0.7708, 0.7406, 0.9871], ["Hf", 0.8468, 0.1037, 0.9571], ["O", 0.1157, 0.4312, 0.4044], ["Al", 0.6075, 0.5186, 0.251], ["Hf", 0.4091, 0.9973, 0.1945], ["O", 0.3097, 0.7836, 0.5304], ["O", 0.7456, 0.4504, 0.3128], ["Hf", 0.6888, 0.2836, 0.7538], ["O", 0.5146, 0.6671, 0.9094], ["O", 0.592, 0.3733, 0.6244], ["O", 0.4352, 0.5734, 0.6875], ["O", 0.6969, 0.4783, 0.0999], ["Hf", 0.6279, 0.0954, 0.4686], ["O", 0.9068, 0.3195, 0.4727], ["O", 0.4121, 0.184, 0.2301], ["Al", 0.7744, 0.6989, 0.1355], ["O", 0.1714, 0.497, 0.8348], ["Hf", 0.911, 0.6685, 0.5829], ["O", 0.476, 0.1411, 0.5659], ["O", 0.897, 0.5962, 0.1665], ["O", 0.9976, 0.1817, 0.0269], ["O", 0.5582, 0.5221, 0.448], ["O", 0.0898, 0.9986, 0.7715], ["Al", 0.0198, 0.3079, 0.3557], ["Al", 0.9895, 0.7784, 0.2928], ["Hf", 0.7284, 0.3824, 0.4824], ["Al", 0.9325, 0.031, 0.4064], ["O", 0.6291, 0.7022, 0.6788], ["Al", 0.6443, 0.3853, 0.9855], ["O", 0.2028, 0.0195, 0.1435], ["O", 0.0272, 0.677, 0.4177], ["O", 0.5147, 0.9064, 0.8053], ["O", 0.3065, 0.3348, 0.6789], ["O", 0.1447, 0.4967, 0.0923], ["Hf", 0.8973, 0.778, 0.8751], ["Al", 0.3163, 0.6785, 0.6449], ["O", 0.5504, 0.9842, 0.3265], ["Al", 0.8362, 0.4485, 0.1785], ["O", 0.8755, 0.1188, 0.7752], ["O", 0.2594, 0.5517, 0.5468]]}, "structure_after_r2scan": {"lattice_angstrom": [[10.865, -0.023, -0.378], [-0.023, 11.043, -0.106], [-0.378, -0.106, 11.051]], "sites_fractional": [["O", 0.6388, 0.6664, 0.2159], ["O", 0.2805, 0.7733, 0.764], ["O", 0.7427, 0.2019, 0.584], ["O", 0.6103, 0.9662, 0.607], ["O", 0.2273, 0.2086, 0.9184], ["O", 0.2788, 0.6347, 0.3241], ["Hf", 0.4286, 0.8139, 0.9424], ["Hf", 0.9813, 0.4924, 0.8147], ["Al", 0.6451, 0.8616, 0.723], ["O", 0.8301, 0.803, 0.2345], ["Al", 0.4879, 0.0381, 0.6967], ["O", 0.5408, 0.2779, 0.0175], ["O", 0.0757, 0.3231, 0.7433], ["Hf", 0.1481, 0.4132, 0.5943], ["Hf", 0.1377, 0.0502, 0.9673], ["O", 0.9871, 0.4333, 0.9961], ["Al", 0.238, 0.3434, 0.8325], ["Hf", 0.3538, 0.2686, 0.0737], ["O", 0.0278, 0.6515, 0.935], ["O", 0.6367, 0.4509, 0.8404], ["Al", 0.1328, 0.0338, 0.2885], ["Al", 0.2439, 0.6985, 0.1733], ["Al", 0.4541, 0.3033, 0.3273], ["O", 0.9496, 0.3417, 0.2193], ["O", 0.9721, 0.9431, 0.9576], ["O", 0.3169, 0.6938, 0.0278], ["Al", 0.1597, 0.5852, 0.4078], ["O", 0.0809, 0.7321, 0.1732], ["O", 0.8504, 0.369, 0.7152], ["O", 0.0305, 0.9194, 0.3411], ["Al", 0.5576, 0.1256, 0.9668], ["O", 0.3191, 0.0325, 0.679], ["O", 0.0129, 0.1388, 0.3275], ["O", 0.7634, 0.762, 0.472], ["Hf", 0.9437, 0.2242, 0.6333], ["O", 0.4997, 0.8807, 0.0971], ["Al", 0.2609, 0.5492, 0.9733], ["O", 0.7924, 0.9094, 0.7855], ["O", 0.5634, 0.1474, 0.8027], ["Al", 0.3742, 0.7614, 0.3869], ["O", 0.2703, 0.9355, 0.9218], ["O", 0.9689, 0.8162, 0.6769], ["O", 0.8644, 0.6285, 0.7604], ["Hf", 0.6705, 0.8371, 0.3255], ["Al", 0.0403, 0.3107, 0.0899], ["Al", 0.6367, 0.6569, 0.5148], ["Al", 0.9382, 0.9719, 0.7057], ["O", 0.0236, 0.5354, 0.6311], ["O", 0.2566, 0.0572, 0.3951], ["O", 0.3531, 0.3197, 0.4487], ["Hf", 0.2911, 0.1559, 0.5372], ["O", 0.7693, 0.0016, 0.3841], ["Al", 0.2342, 0.9262, 0.7615], ["Hf", 0.4355, 0.4405, 0.5728], ["O", 0.1128, 0.2383, 0.5291], ["O", 0.4172, 0.092, 0.0314], ["O", 0.1908, 0.2922, 0.1451], ["O", 0.5997, 0.2596, 0.394], ["O", 0.3233, 0.8346, 0.2507], ["O", 0.4679, 0.418, 0.221], ["O", 0.3434, 0.4129, 0.9552], ["O", 0.7652, 0.5517, 0.546], ["Al", 0.0308, 0.5889, 0.0807], ["Al", 0.5796, 0.5963, 0.7902], ["O", 0.948, 0.0469, 0.563], ["O", 0.6906, 0.05, 0.018], ["O", 0.7612, 0.2667, 0.9308], ["O", 0.5365, 0.7486, 0.4131], ["O", 0.7836, 0.7322, 0.9857], ["Hf", 0.842, 0.0843, 0.9452], ["O", 0.1061, 0.4338, 0.4068], ["Al", 0.5994, 0.5095, 0.2311], ["Hf", 0.4006, 0.9959, 0.1927], ["O", 0.3282, 0.7877, 0.5287], ["O", 0.7318, 0.4505, 0.3205], ["Hf", 0.6948, 0.2777, 0.7536], ["O", 0.5364, 0.6796, 0.9106], ["O", 0.5911, 0.3683, 0.6275], ["O", 0.4381, 0.5776, 0.697], ["O", 0.6981, 0.4683, 0.1026], ["Hf", 0.6241, 0.0899, 0.469], ["O", 0.898, 0.3163, 0.4709], ["O", 0.4051, 0.1817, 0.2375], ["Al", 0.7702, 0.687, 0.1303], ["O", 0.177, 0.5023, 0.832], ["Hf", 0.9085, 0.6722, 0.5786], ["O", 0.4741, 0.1383, 0.5625], ["O", 0.8978, 0.5852, 0.17], ["O", 0.9925, 0.1691, 0.0251], ["O", 0.5444, 0.5205, 0.4592], ["O", 0.0932, 0.0065, 0.7719], ["Al", 0.0179, 0.2975, 0.368], ["Al", 0.986, 0.7731, 0.2886], ["Hf", 0.7216, 0.382, 0.4909], ["Al", 0.9283, 0.0249, 0.4052], ["O", 0.6311, 0.706, 0.6765], ["Al", 0.6532, 0.377, 0.9802], ["O", 0.197, 0.0225, 0.147], ["O", 0.0232, 0.6771, 0.4185], ["O", 0.5154, 0.9107, 0.8026], ["O", 0.3066, 0.3379, 0.6829], ["O", 0.1841, 0.5442, 0.1096], ["Hf", 0.9044, 0.7749, 0.8771], ["Al", 0.3242, 0.6873, 0.6436], ["O", 0.5395, 0.9805, 0.3319], ["Al", 0.832, 0.4461, 0.2038], ["O", 0.8756, 0.1227, 0.7703], ["O", 0.2546, 0.5589, 0.5511]]}, "run_times": ["r²SCAN and HSE06 on the channel's crystal in our DFT code (8 atoms): 26 s on 16 vCPUs (Intel Xeon).", "melt, quench and vibrations of the glass with PET-MAD, 6 runs (108 atoms): 1,012 to 2,528 s each on 4 vCPUs (AMD EPYC, Intel Xeon).", "r²SCAN relaxation of the glass in our DFT code, 6 runs (108 atoms): 90 to 277 s each on 16 vCPUs (AMD EPYC, Intel Xeon).", "levels of the glass in our DFT code, once with HSE06 and twice with dielectric-dependent PBE0, 6 runs (108 atoms): 257 to 540 s each on 16 vCPUs (AMD EPYC, Intel Xeon).", "melt and quench of the insulator on the channel with PET-MAD, 10 runs (231 atoms): 638 to 1,992 s each on 16 vCPUs (AMD EPYC, Intel Xeon).", "r²SCAN relaxation of the stack in our DFT code, 10 runs (231 atoms): 104 to 374 s each on 16 vCPUs (AMD EPYC, Intel Xeon)."]}